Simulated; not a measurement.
{"formula": "ZnSnF6", "space_group": "P-31c", "property": "band gap", "method": {"name": "HSE06, without phonons or spin–orbit coupling, but for the values that name the coupling", "program": "dft"}, "notes": ["The change that spin–orbit coupling makes to the gap is from HSE06 made self-consistent with it."], "caution": "The crystal's structure or ground state is in some doubt; see the notes after the results.", "values": {"band_gap_eV": 6.35, "gap_type": "direct", "valence_top_at": "Γ", "conduction_bottom_at": "Γ", "least_direct_gap_eV": 6.35, "band_gap_with_spin_orbit_eV": 6.35, "least_direct_gap_with_spin_orbit_eV": 6.35}, "structure": {"cell": {"a": 5.024, "c": 9.459}, "sites": [["Zn", "2c", "1/3", "2/3", 0.25], ["Sn", "2b", 0, 0, 0], ["F", "12i", 0.0251, 0.3311, 0.1221]], "relaxed_in": "r²SCAN", "starting_structure": "a calculated one from the Alexandria database"}, "ground_state": {"method": "r²SCAN", "program": "dft", "energy_above_hull_meV_per_atom": 7, "band_gap_eV": 4.64, "band_gap_with_spin_orbit_eV": 4.63, "magnetic_order": "none"}, "notes_on_the_results": {"notes": ["The remaining notes are on the crystal's structure and ground state.", "The crystal lies 7 meV per atom above another structure of this formula, one from the Materials Project in space group R-3."], "on_the_method": {"known_error": "In our tests on 19 halides to which it gave over 6 eV, HSE06 was 2 eV narrower than the measured gap on average."}}, "run_times": {"this_property": ["HSE06 single point with band energies (16 atoms, 32 k-points, bands at 1 k-point): 14 s on 16 vCPUs (AMD EPYC).", "HSE06 single point (16 atoms, 32 k-points): 12 s on 16 vCPUs (AMD EPYC).", "HSE06+SOC single point (16 atoms, 32 k-points): 70 s on 16 vCPUs (AMD EPYC).", "Together these used 26 vCPU-minutes."]}}